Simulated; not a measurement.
{"subject": "Segregation of Cu in place of Ir to the metastable form of the coincidence interface of IrAl(110) with O-terminated α-quartz SiO2(0001)", "series": ["Guests in place of Ir at the metastable form of the coincidence interface of IrAl(110) with O-terminated α-quartz SiO2(0001), in which the guest changes", "Cu in place of Ir at the interfaces of IrAl (CsCl type), in which the other material or the faces that meet changes"], "method": "Plane-wave PAW r²SCAN, at a cutoff of 570 eV, with no spin–orbit coupling, zero-point energy or entropy. The periodic cell has 228 sites and one guest for every 1.27 nm² of the interface, 8.5 Å from its images. Its size is fixed, and its second interface, whose atoms are held, is 12.9 Å away across the IrAl. The learned potential PET-MAD proposed forms at the interface from 61 starts. r²SCAN relaxed 7 of those forms, mostly the likeliest to be lowest. The perfect crystal, in a cell of 128 sites, was searched likewise. Throughout, the perfect crystal included, the guest replaces one Ir atom. It may prefer another sort of site, which isn't compared here. A guest beside a vacancy wasn't tried, and a large one may lie lower there. Nor was it tried on the sites of the SiO2 or inside that, where it may lie lower. Relaxations ran to 0.015 eV/Å, looser than the program's default, on 3 k-points with a Gaussian smearing of 0.25 eV. Each energy is a single point on 19 k-points, at a smearing of 0.15 eV, with a search for lower electronic states, extrapolated to no smearing. In those the program solves a few k-points and interpolates to the rest, which isn't its default, and the search's trials take a coarser mesh. The other cells' meshes are about as dense. The other methods are such single points on r²SCAN's lowest structures, scaled to their own volume of IrAl: PBEsol (510 eV, lengths × 0.9984) and RPBE (510 eV, lengths × 1.0128). Neighbours are an element's atoms up to 1.25 times as far as its nearest. A segregation energy is a form's energy less that of the guest's lowest form in the perfect crystal, so a negative one means that the interface binds it. Whether the guest would dissolve or precipitate isn't tested.", "known_errors": "In our tests on 6 cases at interfaces, twice the area moved the lowest segregation energy by 0.04 eV on average (8% of the mean size, and at most 0.11 eV), and the change in the work of separation by 0.07 eV on average (8% of the mean size, and at most 0.18 eV). Harder searches on other potentials found a form over 0.05 eV lower, in the bulk or at the interface, in none of 20 random cases, and on the faces in 4 of 20. None of those tests had a compound wire or SiO2. Perfect IrAl is barely stable against vacancies, and in r²SCAN slightly unstable. ", "lab_check": "Too few measurements could be compared to pass or fail our segregation energies at interfaces. Against the only one, a loosely measured enthalpy at Al's interface with Al₂O₃, r²SCAN bound the guest too weakly, by 57% of the measured size.", "clean_interface": {"method": "r²SCAN", "surface_cells_of_wire_and_partner": [10, 6], "angle_between_their_shortest_lattice_vectors_deg": 0.0, "wire_strain_percent": 0, "partner_principal_strains_percent": [1.4, -0.6], "wire_thickness_A": 12.9, "partner_thickness_A": 11.5, "wire_atoms_in_a_full_layer": 20, "wire_atoms_added_at_the_interface": 6, "wires_outer_layers": [{"atoms": 6, "spacing_from_the_partners_first_layer_A": 0.52}, {"atoms": 20, "spacing_from_the_partners_first_layer_A": 2.44}], "pairs_across_the_interface": {"Al-O": {"shortest_A": 1.7, "within_2.24_A": {"pairs_per_nm2": 13.4, "mean_A": 1.83}}, "Al-Si": {"shortest_A": 3.05}, "Ir-O": {"shortest_A": 2.27, "within_2.48_A": {"pairs_per_nm2": 0.8, "mean_A": 2.27}}, "Ir-Si": {"shortest_A": 3.68}}, "work_of_separation_J_m2": 6.34, "parted_face": "The faces keep the interface's own arrangement or number of atoms, so they aren't both perfect.", "work_of_adhesion_against_a_perfect_face_J_m2": 5.12, "work_of_parting_one_layer_within_the_wire_J_m2": 3.81, "bonds_that_the_partners_bare_face_formed_A": {"O-O": [1.61, 1.61, 1.61, 1.61, 1.62, 1.62]}, "partner": "Every layer of it has distorted, by 0.19 to 0.88 Å.", "found_by": "learned potentials' searches over translations and the number of the wire's formula units, with the lowest forms relaxed in r²SCAN. The orientation and termination were chosen, and the interface was kept sharp.", "antisites": "The clean interface already has Ir on sites of the crystal's Al (1.3 to 1.4 Å from the plane). Sites here are named by their atoms in the clean cell. So a guest or vacancy in such an atom's place is really on the other sublattice, and its binding includes that antisite's removal, while the other element in its place restores the crystal's order."}, "doubts": ["Some of these results are doubtful; see the notes after them."], "in_the_perfect_crystal": [{"form": "in place of Ir", "r²SCAN": {"site_without_the_guest": {"neighbours": "8 Al at a mean 2.59 Å and 6 Ir at a mean 2.99 Å", "Voronoi_volume_A3": 13.4}, "guest_to_neighbours_A": {"Al": [2.54, 2.54, 2.54, 2.54, 2.54, 2.54, 2.54, 2.54], "Ir": [3.0, 3.0, 3.0, 3.01, 3.01, 3.01]}, "guest_Voronoi_volume_A3": 12.9, "largest_move_of_the_host_A": 0.05, "guest_Bader_charge_e": -0.73}}], "at_the_interface": [{"form": "in place of Ir, 1.4 Å from the plane (the roomiest site)", "such_places_per_nm2": 0.79, "r²SCAN": {"site_without_the_guest": {"neighbours": "6 Ir at a mean 2.69 Å and 5 Al at a mean 2.94 Å", "Voronoi_volume_A3": 17.8}, "guest_to_neighbours_A": {"Ir": [2.56, 2.59, 2.62, 2.65, 2.76, 2.77], "Al": [2.77, 2.79, 3.02, 3.1, 3.13], "O": [3.54, 3.56, 3.71]}, "guest_Voronoi_volume_A3": 17.7, "largest_move_of_the_host_A": 0.11, "guest_Bader_charge_e": 0.17, "segregation_energy_eV": -2.21}}, {"form": "in place of Ir, 1.3 Å from the plane", "such_places_per_nm2": 0.79, "r²SCAN": {"site_without_the_guest": {"neighbours": "5 Al at a mean 2.81 Å, 6 Ir at a mean 2.73 Å and 3 O at a mean 3.49 Å", "Voronoi_volume_A3": 15.0}, "guest_to_neighbours_A": {"Ir": [2.58, 2.58, 2.65, 2.68, 2.69, 2.72], "Al": [2.62, 2.65, 2.96, 2.98, 3.05, 3.07], "O": [2.93]}, "guest_Voronoi_volume_A3": 14.7, "largest_move_of_the_host_A": 0.24, "guest_Bader_charge_e": 0.08, "segregation_energy_eV": -1.98}}, {"form": "in place of Ir, 1.3 Å from the plane", "such_places_per_nm2": 0.79, "r²SCAN": {"site_without_the_guest": {"neighbours": "1 O at a mean 2.27 Å, 5 Al at a mean 2.98 Å and 6 Ir at a mean 2.72 Å", "Voronoi_volume_A3": 15.5}, "guest_to_neighbours_A": {"O": [2.42], "Ir": [2.59, 2.6, 2.67, 2.7, 2.78, 2.82], "Al": [2.64, 2.85, 3.12, 3.13, 3.18]}, "guest_Voronoi_volume_A3": 15.8, "largest_move_of_the_host_A": 0.12, "guest_Bader_charge_e": 0.36, "segregation_energy_eV": -1.93}}, {"form": "in place of Ir, 1.7 Å from the plane", "such_places_per_nm2": 0.79, "r²SCAN": {"site_without_the_guest": {"neighbours": "5 Al at a mean 2.60 Å, 6 Ir at a mean 2.86 Å and 3 O at a mean 3.60 Å", "Voronoi_volume_A3": 15.1}, "guest_to_neighbours_A": {"Al": [2.45, 2.52, 2.53, 2.72, 2.85], "Ir": [2.55, 2.56, 2.84, 2.86, 2.95], "O": [3.16, 3.59, 3.88]}, "guest_Voronoi_volume_A3": 15.0, "largest_move_of_the_host_A": 0.12, "guest_Bader_charge_e": -0.45, "segregation_energy_eV": -0.75}}, {"form": "in place of Ir, 1.6 Å from the plane", "such_places_per_nm2": 0.79, "r²SCAN": {"site_without_the_guest": {"neighbours": "6 Al at a mean 2.61 Å, 5 Ir at a mean 2.91 Å and 3 O at a mean 3.71 Å", "Voronoi_volume_A3": 16.1}, "guest_to_neighbours_A": {"Al": [2.51, 2.52, 2.66, 2.72, 2.79], "Ir": [2.62, 2.81, 2.84, 2.98, 3.04], "O": [3.42, 3.73]}, "guest_Voronoi_volume_A3": 17.6, "largest_move_of_the_host_A": 0.65, "guest_Bader_charge_e": -0.3, "segregation_energy_eV": -0.72}}, {"form": "in place of Ir, 1.6 Å from the plane", "such_places_per_nm2": 0.79, "r²SCAN": {"site_without_the_guest": {"neighbours": "6 Al at a mean 2.72 Å, 6 Ir at a mean 2.88 Å and 3 O at a mean 3.78 Å", "Voronoi_volume_A3": 15.4}, "guest_to_neighbours_A": {"Al": [2.51, 2.63, 2.63, 2.8, 2.89, 3.08], "Ir": [2.53, 2.55, 2.84, 2.93, 3.04], "O": [3.32, 3.9, 3.96]}, "guest_Voronoi_volume_A3": 15.6, "largest_move_of_the_host_A": 0.15, "guest_Bader_charge_e": -0.29, "segregation_energy_eV": -0.69}}, {"form": "in place of Ir, 1.7 Å from the plane (the tightest site)", "such_places_per_nm2": 0.79, "r²SCAN": {"site_without_the_guest": {"neighbours": "6 Al at a mean 2.54 Å, 5 Ir at a mean 2.91 Å and 3 O at a mean 3.63 Å", "Voronoi_volume_A3": 14.6}, "guest_to_neighbours_A": {"Al": [2.45, 2.51, 2.52, 2.53, 2.56, 2.89], "Ir": [2.65, 2.74, 2.82, 3.02, 3.22], "O": [3.25, 3.66, 3.86]}, "guest_Voronoi_volume_A3": 15.0, "largest_move_of_the_host_A": 0.2, "guest_Bader_charge_e": -0.68, "segregation_energy_eV": -0.63}}], "lowest_form": {"segregation_energy_eV": {"r²SCAN": -2.21, "PBEsol": -2.07, "RPBE": -2.05}, "agreement": "The methods agree on the sign. In r²SCAN, PBEsol and RPBE the interface binds the guest. They span 0.16 eV, or 7% of the largest."}, "cohesion": {"method": "The cell is parted between its two materials by 13 Å of vacuum, with a dipole correction, and relaxed. The change in the work of separation is the guest's energy on the faces less that in its lowest form at the interface (Rice and Wang's measure), so a positive one strengthens it and a negative one embrittles it. This is ideal brittle parting, with no plasticity, and it matters only as far as the guest gathers there. r²SCAN relaxed 3 of the potential's forms on the faces. The two materials stay joined at the cell's second interface.", "lab_check": "This sort missed its lab check, of the sign of a guest's effect on adhesion. With the guest in the lowest form that counted on either face, r²SCAN (in some cases r²SCAN+rVV10) had the right sign in 12 of 13 cases where it lowers a measured adhesion, and in 6 of 11 where it raises one (3 of 11 before we found values on oxides' faces unsound, and stopped counting them). With the guest kept on the wire's face those were 9 of 13 and 9 of 11. Most of the measurements are loose, and a bare face can be far more reactive than a real one.", "doubts": ["The bare oxygen-rich face is far more reactive than a real one, and the lowest way of pairing its oxygens wasn't searched for.", "Some of these results are doubtful; see the notes after them."], "with_the_guest_on_the_face_of_the_wire": {"form": "in place of Ir, 1.8 Å beneath the outermost plane of the face of IrAl, though open to the vacuum", "r²SCAN": {"site_without_the_guest": {"neighbours": "2 Al at a mean 2.52 Å and 6 Ir at a mean 2.73 Å"}, "guest_to_neighbours_A": {"Al": [2.47, 2.84, 3.07, 3.07], "Ir": [2.55, 2.56, 2.63, 2.66, 2.74, 2.81]}, "largest_move_of_the_host_A": 0.13, "guest_Bader_charge_e": 0.1, "change_in_work_function_eV": -0.03, "segregation_energy_eV": -2.03}, "change_in_work_of_separation_eV_per_guest": {"r²SCAN": 0.18, "PBEsol": 0.21, "RPBE": 0.26}, "at_this_coverage": {"r²SCAN": {"J_m2": 0.02, "percent_of_the_clean_work": 0.4}}, "agreement": "The methods agree on the sign. In r²SCAN, PBEsol and RPBE it raises the work of this parting, which may not be the easiest. They span 0.08 eV, or 31% of the largest."}, "with_the_guest_on_the_face_of_the_other_material": "No value is given. That parting may be the easier one.", "notes_on_the_results": {"doubts": ["In r²SCAN, on the faces, the cell without the guest is magnetic, which may be an artefact.", "The clean IrAl parts more easily within itself, so this isn't where the joint would break, and its own atoms may also gain by staying on the other face.", "So its faces are metastable, and the value of a guest that disturbs them is unsure by up to about 3.0 eV."]}}, "structure": {"about": "The lowest form at the interface, relaxed in r²SCAN, in Å, from the guest outwards. The interface is normal to z.", "cell": [[0.0, 8.467, 0.0], [-14.968, 0.0, 0.0], [-0.596, -0.987, 24.381]], "atoms": "Cu 0.00 0.00 0.00; Ir -1.51 2.05 -0.32; Ir -1.57 -2.06 -0.12; Ir 1.44 2.17 -0.25; Ir 1.44 -2.20 -0.33; Ir 1.44 -0.02 -2.35; Ir -1.55 -0.03 -2.29; Al 0.28 -2.09 1.79; Al 2.76 -0.16 0.35; Al -2.97 0.04 0.50; Al -0.11 -2.14 -2.25; Al -0.05 2.10 -2.32; O 2.74 0.34 2.20; O 0.92 -1.33 3.18; O -2.84 0.70 2.28; Si 1.97 -0.20 3.58; Al 3.07 2.06 1.76; Al -0.13 4.12 0.39; Al 2.90 2.10 -2.31; Al 2.92 -2.13 -2.37; Al -3.04 -2.11 -2.25; Al -3.07 2.08 -2.24; Al -0.07 -0.03 -4.38; Al -2.89 2.62 2.02; O 0.08 -3.87 2.22; O 1.22 1.08 4.20; O -1.64 2.88 3.22; Si -3.11 -0.19 3.67; Ir 4.37 2.00 -0.32; Ir 4.41 -2.03 -0.33; Ir -4.54 -2.04 -0.24; Ir 4.40 -0.02 -2.39; O -1.85 -0.60 4.63; Al -3.66 -2.80 1.98; Ir -4.63 2.03 -0.13; Ir 1.44 4.22 -2.38; Ir -1.56 4.23 -2.35; Ir -4.57 -0.01 -2.30; Ir 1.43 2.08 -4.47; Ir -1.56 2.08 -4.43; Ir -2.96 4.21 0.05; Ir 1.42 -2.15 -4.46; Ir -1.56 -2.14 -4.43; Al 3.01 -4.20 -0.17; O -3.77 -1.56 3.18; Al 2.91 -0.03 -4.42; Al -3.06 -0.02 -4.34; Si -0.61 4.01 3.62; O -1.35 -3.15 4.23; O 3.61 2.96 3.10; O 3.11 -0.69 4.61; O 0.53 3.52 4.67; Si -1.40 -1.99 5.36; Si 1.09 2.17 5.38; Al 5.91 0.02 -0.17; Al -0.06 4.21 -4.41; O -4.02 0.85 4.53; Al -6.15 -0.20 0.49; O 0.05 -1.79 6.04; O 3.92 -3.11 4.09; Ir 4.45 4.22 -2.34; O -4.05 -4.32 2.90; Ir -4.53 4.21 -2.32; Al 5.96 -2.30 1.70; Ir 4.41 2.09 -4.46; Ir 4.42 -2.16 -4.47; Ir -4.55 2.10 -4.42; Ir -4.54 -2.15 -4.42; Ir 1.43 -0.05 -6.54; Ir -1.57 -0.02 -6.51; Al 5.91 2.09 -2.35; Al 5.91 -2.12 -2.33; O 0.05 1.65 6.52; Si 3.67 -2.05 5.29; Al 2.92 4.20 -4.42; Al -6.03 2.10 -2.26; Al -6.03 -2.13 -2.30; Al -3.04 4.21 -4.39; Al -6.33 2.03 1.81; Al -0.06 2.10 -6.57; Al -0.08 -2.15 -6.58; O -6.58 0.30 2.31; O 2.53 2.39 6.05; O 6.32 -1.26 3.00; O -2.53 2.13 6.31; Si 4.69 4.05 3.54; Ir 5.85 4.17 0.06; O 5.63 -3.94 2.28; Si -4.01 1.90 5.75; O 2.55 -2.61 6.32; Al -6.02 -4.18 -0.15; Al 5.92 -0.03 -4.40; O -2.44 -2.46 6.52; Al -6.03 -0.02 -4.38; Al 2.91 2.09 -6.58; Al -3.04 -2.14 -6.53; Al 2.93 -2.14 -6.58; Al -3.06 2.10 -6.55; Si 1.16 -2.35 7.08; Si -1.32 1.83 7.34; O -6.31 2.93 3.26; Si -5.29 3.93 3.96; Ir 7.39 -2.10 -0.33; Ir 7.41 2.07 -0.30; O 6.50 1.13 4.05; O -4.60 3.33 5.29; Ir 7.43 -0.02 -2.35; Ir 4.42 -0.02 -6.54; Ir -1.55 4.20 -6.51; Ir 1.43 4.21 -6.55; Ir -4.54 -0.03 -6.48; O -6.06 -3.18 4.32; O 5.04 -1.78 6.09; Si 3.68 1.80 7.04; Si 7.34 -0.15 3.53; O -4.94 -1.80 6.26; O 5.69 3.54 4.70; O 5.07 1.55 6.26; O -6.74 -0.68 4.77; O 3.25 0.37 7.65; O -1.67 0.49 8.17; Si 6.22 2.14 5.29; O 1.32 -1.27 8.26; Al 5.93 4.20 -4.42; Si -3.83 -2.29 7.31; Al -6.05 4.21 -4.37; Si -6.30 -2.06 5.46; Al -0.08 -0.02 -8.60; O 0.70 -3.76 7.72; O -5.01 1.37 6.90; Ir 7.38 4.22 -2.30; Ir 7.43 2.08 -4.44; Ir 7.43 -2.15 -4.44; Ir 4.42 4.19 -6.54; Ir -4.56 4.21 -6.49; Ir 1.45 2.07 -8.63; O -1.21 3.07 8.38; Ir -1.58 2.12 -8.61; Ir -1.55 -2.16 -8.63; Ir 1.43 -2.16 -8.66; Al 5.92 2.09 -6.56; Al 5.91 -2.14 -6.56; Al -6.05 2.09 -6.53; Al -6.05 -2.14 -6.55; Si 2.33 -0.17 8.87; Al -3.04 -0.04 -8.67; Al 2.93 -0.05 -8.74; O -3.70 -1.17 8.45; O 3.87 2.83 8.26; Si -2.74 -0.13 9.21; Al -0.05 4.17 -8.73; O 1.55 1.07 9.49; Si 6.08 -2.35 7.18; O -4.31 -3.65 8.05; Ir 7.42 -0.03 -6.50; O -7.39 2.37 6.13; Ir -4.54 -2.13 -8.57; Ir 4.42 -2.15 -8.63; Ir 4.42 2.07 -8.66; Si -0.16 -4.33 8.96; Ir -4.56 2.08 -8.62; Si -6.47 1.88 7.37; Al -3.08 4.22 -8.59; Al 2.96 4.20 -8.68; O -0.95 -3.10 9.63; O -7.43 -2.53 6.52; O 5.63 -3.79 7.74; Al 5.94 -0.05 -8.65; Al -6.05 -0.02 -8.59; O 6.15 -1.35 8.46; O -3.71 1.01 9.84; O 3.21 -0.84 10.04; O -2.00 -0.87 10.42; O 0.78 3.45 10.07; Ir 1.28 0.17 -10.62; Ir -1.50 0.17 -10.60; Ir 7.42 4.21 -6.51; O 3.75 -3.32 9.54; O -7.17 0.62 8.06; Si 0.94 1.96 10.68; O -6.29 3.09 8.42; Si 4.71 -4.43 8.91; Al -0.04 -2.27 -10.78; O -0.44 1.33 11.17; Si -1.58 -2.35 10.90; Al 5.93 4.21 -8.64; Al -6.04 4.19 -8.62; Si -5.32 -4.30 9.12; Al -3.15 2.08 -10.86; Si 3.42 -2.28 10.74; Si 6.94 -0.15 9.17; Al 2.96 2.00 -10.98; Ir 7.42 2.09 -8.60; Ir -4.62 0.09 -10.60; Ir 7.41 -2.15 -8.61; O 5.93 0.86 9.90; Ir 4.53 0.03 -10.66; Ir 1.54 4.27 -10.67; Ir -1.70 4.36 -10.61; Al 2.87 -2.04 -11.05; O -4.45 3.45 10.29; Al -0.44 2.28 -11.59; Si -3.99 2.09 10.98; O -6.28 -3.20 9.82; O 5.66 3.47 10.10; O 2.18 -2.78 11.60; Al -3.32 -1.95 -11.56; O -2.81 -3.18 11.50; Ir -4.52 4.45 -10.58; O 1.89 2.05 12.02; Ir 4.54 4.45 -10.62; O -0.56 -2.17 12.18; O -6.99 -0.71 10.29; Al 5.88 2.13 -10.82; Al -6.08 -2.11 -10.73; O -2.75 2.03 12.08; Si 5.86 2.11 10.94; O 4.68 -2.10 11.78; Si -6.52 -2.09 10.96; Ir 7.50 0.20 -10.60; O 4.68 1.86 12.02; O -5.16 -1.94 11.84; Al 6.16 -2.06 -11.38; Al -6.11 2.25 -11.40; O -5.12 1.63 12.11; Ir 7.45 4.32 -10.59; O -7.73 2.20 11.81; O -7.63 -2.55 12.11"}, "notes_on_the_results": {"doubts": ["The clean interface is only metastable. ", "In r²SCAN, at the interface, the cell without the guest is magnetic, which may be an artefact."]}, "run_times": ["relaxations with the learned potential PET-MAD, which propose the guest's sites, 3 runs (128 to 228 atoms): 38 to 492 s each on 16 vCPUs (AMD EPYC, Intel Xeon).", "r²SCAN relaxation, 2 runs (128 atoms): 139 to 155 s each on 8 vCPUs (AMD EPYC).", "r²SCAN single point, with a search for lower electronic states, in the DFT code, 3 runs (128 to 228 atoms): 34 to 249 s each on one H200.", "r²SCAN single point, with a search for lower electronic states, in the DFT code (128 atoms): 421 s on 16 vCPUs (AMD EPYC).", "PBEsol stresses of the perfect crystal, for its lattice, in the DFT code (2 atoms): 8 s on 16 vCPUs (AMD EPYC).", "PBEsol single point, with a search for lower electronic states, in the DFT code, 2 runs (128 atoms): 143 to 193 s each on 16 vCPUs (AMD EPYC, Intel Xeon).", "RPBE stresses of the perfect crystal, for its lattice, in the DFT code (2 atoms): 8 s on 16 vCPUs (AMD EPYC).", "RPBE single point, with a search for lower electronic states, in the DFT code (128 atoms): 261 s on 16 vCPUs (Intel Xeon).", "RPBE single point, with a search for lower electronic states, in the DFT code, 3 runs (128 to 228 atoms): 27 to 86 s each on one H200.", "r²SCAN relaxation, 2 runs (228 atoms): 20 to 34 s each on one H200.", "r²SCAN relaxation, 8 runs (228 atoms): 302 to 1,481 s each on 16 vCPUs (AMD EPYC, Intel Xeon).", "r²SCAN relaxation, 6 runs (228 atoms): 17 to 44 s each on one H100.", "r²SCAN single point, with a search for lower electronic states, in the DFT code, 7 runs (228 atoms): 857 to 2,531 s each on 32 vCPUs (AMD EPYC, Intel Xeon).", "PBEsol single point, with a search for lower electronic states, in the DFT code, 2 runs (228 atoms): 32 to 57 s each on one H100.", "PBEsol single point, with a search for lower electronic states, in the DFT code, 2 runs (228 atoms): 28 to 55 s each on one H200.", "RPBE single point, with a search for lower electronic states, in the DFT code, 2 runs (228 atoms): 32 to 56 s each on one H100.", "r²SCAN single point, with a search for lower electronic states, in the DFT code, 2 runs (228 atoms): 131 to 350 s each on one H100."]}